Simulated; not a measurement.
{"material": "amorphous ZrSiO₄", "defect": "V in place of Zr", "method": "These results are calculated by density functional theory, in the hybrid HSE06 unless a key names another functional. The film is modelled by 6 periodic cells, with no surface, which were chosen from 8 for a low energy, a wide gap and few dangling bonds. First the learned potential PET-MAD-S 1.6 quenched them from the melt at about 70 K/ps, with springs to keep hot anions from pairing. r²SCAN then aged each by keeping whichever of over 100 local disturbances lowered it, and r²SCAN+rVV10 relaxed it to zero stress. Plain r²SCAN then relaxed its atoms once more. Each site is a random Zr atom of a cell. The film only relaxes about the defect, and isn't melted or annealed with it, so an impurity that was there during growth may be bonded otherwise. Our plane-wave PAW DFT code relaxed each charge at fixed volume and spin, first in r²SCAN (500 eV) from distorted starts and from the neighbouring charges' structures, and then in HSE06 (450 eV) from the best of those, at Γ. Spin–orbit coupling and zero-point motion are left out. Charged cells have Kumagai and Oba's correction, and vertical levels that of Gake et al., both in our own code, with the film's dielectric constants from perturbation theory in r²SCAN, at Γ in one to three of its cells.", "known_error": "In our tests, mostly on vacancies, H and main-group guests in oxides and nitrides, a site's thermodynamic level in HSE06 moved by 0.05 eV in VASP at the same structures (root mean square), by 0.2 in a cell four times as large, and by 0.2 with 60% more starts, which moved a mean of six sites by 0.1. Most hardly moved, and a few by 1 eV or more. Those starts moved HSE06's vertical levels by 0.4 eV, and formation energies in both HSE06 and r²SCAN by 0.2, apart from two sites in Si₃N₄. Where we compared them, HSE06's gaps of such cells lay from about 1.5 eV under measured ones (SiO₂ and AlN) to about 1 over (Nb₂O₅), so whether a level near an edge is in a real film's gap isn't settled.", "check_against_measurements": "In HSE06, eleven vertical levels in amorphous oxides were 0.9 eV from measured absorption, photoemission and detrapping energies (root mean square), which misses our bar of 0.6, though an absorption also has the attraction that these leave out. The error in a change was 1.2 eV, against 2.1 for predicting none. HSE06's thermodynamic levels in two silicate glasses failed against redox potentials in melts: under 80% of pairs were in order, and changes were worse than predicting none. A melt compensates each charge and these cells don't, and the errors follow the defect's charge, by about 1 eV for each unit.", "definitions": "A level is the Fermi level at which two relaxed charges are equal in energy, whatever barrier lies between them. A vertical level keeps the atoms of its first charge, and has no attraction between electron and hole. Each method's edges are its own highest filled and lowest empty levels of the same cell with nothing added. They can be tail states, and they and the film's own traps can lie on the miscoordinated atoms that a fast quench leaves. U is the level at which a charge gains an electron less that at which it loses one. It is given only at sites where every carrier is on or beside the defect, and the spin on the V changes in both steps with no bond between anions made or broken, so its mean needn't be the difference of the mean levels. A carrier counts as spread if under about half of it lies in a sphere of 15 atoms' volume. So small a cell can't hold a shallow, hydrogen-like state. A state with no unpaired electron is spin-restricted. Each method has its own state of each charge, which is the lowest that it found, except that one with a spread carrier has to be 0.7 eV lower to count, and one with a carrier trapped elsewhere 0.5 eV. Charges that weren't tried can be lower, as the film itself can trap further carriers. A bond is any contact within 0.45 Å of the covalent radii's sum that no third atom bridges at over 80°. Formation energies have the Fermi level at the method's own valence edge, and exchange atoms with bcc V and ω-Zr. They leave out what the glass itself gained, where undoing the defect shows a gain. If the V held all the change, its formal valence would be the charge plus 4. An atom's spin or share is that in its Voronoi cell.", "charges_tried": ["+1", "0", "−1", "−2"], "site": "5 of 6", "place_angstrom": [5.0, 8.76, 10.14], "bonds_of_the_Zr_that_was_there_in_r2scan": "O at 1.98, O at 2.08, O at 2.13, O at 2.18, O at 2.25, O at 2.35, O at 2.42 Å", "the_host_cells_atoms_by_number_of_bonds_in_r2scan": {"O": {"2": 34, "3": 36, "4": 2}, "Si": {"4": 16, "5": 2}, "Zr": {"5": 5, "6": 8, "7": 3, "8": 2}}, "structure_before_relaxing_made_from_the_r2scan_host": {"lattice_angstrom": [[11.803, -0.205, 0.02], [-0.202, 11.29, 0.054], [0.018, 0.055, 11.088]], "positions_angstrom": {"O1": [4.84, 5.66, 4.87], "O2": [3.04, 10.7, 7.77], "O3": [6.92, 8.67, 2.44], "O4": [7.75, 3.06, 1.81], "O5": [8.9, 2.7, 4.24], "O6": [6.62, 10.91, 5.34], "O7": [11.42, 4.5, 10.16], "O8": [1.6, 6.0, 0.35], "O9": [10.36, 0.57, 4.8], "O10": [9.71, 6.46, 0.41], "O11": [6.8, 9.79, 11.01], "O12": [1.65, 3.48, 7.23], "O13": [2.8, 0.0, 2.19], "O14": [5.56, 0.78, 7.35], "O15": [2.53, 6.04, 6.78], "O16": [4.6, 2.65, 2.06], "O17": [0.1, 8.46, 0.09], "O18": [9.66, 9.51, 0.78], "O19": [3.45, 1.85, 8.62], "O20": [-0.08, 5.3, 6.83], "O21": [6.94, 4.26, 6.98], "O22": [9.38, 7.53, 2.69], "O23": [0.31, 4.27, 1.89], "O24": [11.56, 6.36, 2.24], "O25": [3.39, 4.48, 8.83], "O26": [10.3, 9.24, 7.21], "O27": [2.0, 6.81, 2.85], "O28": [7.68, 6.57, 7.93], "O29": [9.44, 4.84, 2.73], "O30": [5.14, 10.77, 2.9], "O31": [6.4, 9.01, 8.49], "O32": [1.45, 2.07, 1.13], "O33": [4.17, 3.37, 6.58], "O34": [1.29, 8.64, 7.42], "O35": [7.67, 7.07, 4.68], "O36": [1.55, 6.72, 8.95], "O37": [10.91, 10.2, 9.64], "O38": [3.96, 11.21, 5.28], "O39": [0.97, 7.35, 5.25], "O40": [2.26, 9.11, 3.93], "O41": [5.67, 1.91, 4.82], "O42": [4.54, 7.78, 3.48], "O43": [0.74, 11.01, 5.52], "O44": [7.66, 1.37, 10.82], "O45": [4.85, 11.05, 9.63], "O46": [0.52, 0.98, 3.12], "O47": [11.47, 2.11, 9.38], "O48": [3.8, 9.2, 0.56], "O49": [2.64, 4.49, 2.29], "O50": [7.05, 4.51, 3.92], "O51": [8.62, 11.03, 8.54], "O52": [10.36, 7.45, 4.99], "O53": [7.32, 6.33, 1.58], "O54": [0.27, 10.95, 0.82], "O55": [6.78, 4.69, 9.61], "O56": [3.39, 8.17, 6.28], "O57": [9.96, 2.01, 0.9], "O58": [9.12, 4.36, 8.5], "O59": [11.32, 9.68, 3.53], "O60": [10.05, 2.44, 6.69], "O61": [8.86, 8.61, 9.33], "O62": [8.16, 0.5, 2.21], "O63": [6.96, 7.34, 10.33], "O64": [5.2, 5.21, 2.16], "O65": [3.73, 7.69, 8.8], "O66": [4.67, 6.9, 11.0], "O67": [8.72, 9.48, 4.32], "O68": [11.48, 2.94, 4.62], "O69": [10.67, 6.86, 8.58], "O70": [4.23, 4.42, 11.19], "O71": [2.75, 2.14, 4.15], "O72": [1.81, 4.79, 4.79], "Si73": [9.73, 9.84, 8.59], "Si74": [7.65, 4.94, 8.26], "Si75": [3.2, 3.25, 7.83], "Si76": [4.25, 0.46, 8.34], "Si77": [2.5, 7.51, 7.68], "Si78": [9.95, 6.15, 1.97], "Si79": [5.6, 0.52, 5.74], "Si80": [1.34, 0.57, 1.73], "Si81": [8.29, 3.77, 3.19], "Si82": [4.1, 4.13, 1.69], "Si83": [11.12, 9.65, 0.08], "Si84": [11.67, -0.24, 4.31], "Si85": [10.16, 2.16, 5.12], "Si86": [7.5, 7.87, 8.85], "Si87": [8.97, 7.92, 4.28], "Si88": [8.39, 1.69, 1.14], "Si89": [1.3, 5.62, 1.9], "Si90": [1.41, 4.88, 6.36], "Zr91": [2.38, 10.02, 6.02], "Zr92": [6.99, 11.2, 9.65], "Zr93": [3.08, 6.81, 4.72], "Zr94": [0.36, 8.09, 3.58], "Zr95": [11.3, 7.53, 6.87], "Zr96": [6.24, 6.6, 3.38], "Zr97": [8.11, 8.26, 0.83], "Zr98": [10.86, 3.55, 8.13], "Zr99": [7.22, 10.44, 3.47], "Zr100": [1.23, 3.14, 3.44], "Zr101": [3.76, 9.4, 2.48], "Zr102": [5.73, 3.96, 5.52], "Zr103": [11.62, 2.78, 11.2], "Zr104": [4.21, 1.22, 3.32], "Zr105": [3.13, 5.95, 10.06], "Zr106": [11.59, 6.54, 10.23], "Zr107": [6.14, 5.48, 0.19], "V108": [5.0, 8.76, 10.14]}}, "gap_in_hse06_ev": 5.63, "gap_in_r2scan_ev": 4.43, "levels": [{"charges": "+1/0", "above_valence_edge_in_hse06_ev": 1.14, "below_conduction_edge_in_hse06_ev": 4.48, "above_valence_edge_in_r2scan_ev": 0.86}, {"charges": "0/−1", "above_valence_edge_in_hse06_ev": 2.83, "below_conduction_edge_in_hse06_ev": 2.8, "above_valence_edge_in_r2scan_ev": 2.39}, {"charges": "−1/−2", "above_valence_edge_in_hse06_ev": 4.66, "below_conduction_edge_in_hse06_ev": 0.97, "above_valence_edge_in_r2scan_ev": 3.95}], "vertical_levels": [{"from_charge": "+1", "to_charge": "0", "above_valence_edge_in_hse06_ev": 2.71, "below_conduction_edge_in_hse06_ev": 2.92}, {"from_charge": "0", "to_charge": "−1", "above_valence_edge_in_hse06_ev": 4.16, "below_conduction_edge_in_hse06_ev": 1.47}, {"from_charge": "−1", "to_charge": "0", "above_valence_edge_in_hse06_ev": 1.55, "below_conduction_edge_in_hse06_ev": 4.08}, {"from_charge": "−1", "to_charge": "−2", "above_valence_edge_in_hse06_ev": 5.82, "below_conduction_edge_in_hse06_ev": -0.19, "notes_on_hse06": ["Here it lies within the conduction band."]}, {"from_charge": "−2", "to_charge": "−1", "above_valence_edge_in_hse06_ev": 3.38, "below_conduction_edge_in_hse06_ev": 2.25}], "u_by_charge_in_hse06_ev": {"0": 1.68, "−1": 1.83}, "gained_by_the_glass_itself_in_hse06_ev": 0.02, "states_in_hse06": [{"charge": "+1", "unpaired_electrons": 0, "lowest_of_the_charges_tried_at_fermi_levels": "below 1.14 eV", "formation_energy_in_r2scan_ev": 2.61, "correction_included_in_hse06_ev": 0.04, "bonds_of_the_added_V": "O at 1.67, O at 1.71, O at 1.82, O at 1.93, O at 2.03 Å", "unpaired_electrons_tried_in_either_method": [0], "starts": {"HSE06": 1, "r²SCAN": 7}, "largest_force_ev_per_angstrom": 0.013, "relaxed_positions_of_atoms_that_moved_over_0.15_angstrom": {"O10": [9.79, 6.37, 0.51], "O11": [6.37, 9.36, 11.07], "O13": [2.73, -0.09, 2.04], "O14": [5.47, 1.01, 7.14], "O16": [4.52, 2.61, 1.89], "O18": [9.49, 9.45, 0.72], "O21": [6.89, 4.11, 6.98], "O28": [7.53, 6.44, 7.93], "O30": [5.05, 10.64, 2.79], "O31": [6.09, 8.64, 8.76], "O33": [4.07, 3.48, 6.52], "O37": [10.69, 10.23, 9.62], "O38": [3.89, 11.24, 5.14], "O41": [5.59, 1.94, 4.63], "O44": [7.66, 1.1, 10.98], "O45": [5.04, 11.37, 9.52], "O48": [3.78, 9.17, 0.24], "O51": [8.41, 11.03, 8.48], "O53": [7.39, 6.15, 1.7], "O54": [0.09, 10.96, 0.8], "O55": [6.78, 4.5, 9.63], "O61": [8.63, 8.67, 9.21], "O63": [7.34, 6.97, 10.43], "O66": [4.9, 6.97, 10.96], "O71": [2.76, 2.16, 3.99], "Si73": [9.56, 9.87, 8.52], "Si76": [4.32, 0.62, 8.25], "Si78": [10.02, 6.06, 2.07], "Si79": [5.52, 0.58, 5.6], "Si83": [10.96, 9.66, 0.05], "Si86": [7.39, 7.67, 8.94], "Zr92": [6.95, 10.97, 9.82], "Zr97": [8.14, 8.01, 0.94], "Zr104": [4.15, 1.18, 3.15], "Zr107": [6.29, 5.3, 0.23], "V108": [4.94, 8.55, 10.3]}}, {"charge": "0", "unpaired_electrons": 1, "carriers": "on or beside the defect", "lowest_of_the_charges_tried_at_fermi_levels": "above 1.14 eV and below 2.83 eV", "formation_energy_in_r2scan_ev": 3.48, "bonds_of_the_added_V": "O at 1.73, O at 1.87, O at 1.91, O at 1.92, O at 2.31, O at 2.34 Å", "atoms_with_most_spin": [{"atom": "V108", "spin": 1.01}], "unpaired_electrons_tried_in_either_method": [1], "starts": {"HSE06": 1, "r²SCAN": 8}, "largest_force_ev_per_angstrom": 0.035, "relaxed_positions_of_atoms_that_moved_over_0.15_angstrom": {"O2": [2.99, 10.83, 7.71], "O10": [9.84, 6.34, 0.47], "O11": [6.74, 9.58, 11.06], "O21": [6.9, 4.11, 7.01], "O28": [7.54, 6.42, 7.94], "O31": [6.16, 8.64, 8.76], "O44": [7.61, 1.28, 10.95], "O48": [3.94, 9.11, 0.42], "O51": [8.45, 11.01, 8.55], "O55": [6.78, 4.52, 9.67], "O61": [8.76, 8.59, 9.1], "O63": [7.41, 7.03, 10.44], "O65": [3.6, 7.87, 8.88], "O66": [4.92, 6.95, 10.68], "Si86": [7.46, 7.67, 8.94], "Zr92": [6.94, 11.07, 9.84], "V108": [4.83, 8.76, 10.06]}}, {"charge": "−1", "unpaired_electrons": 2, "carriers": "on or beside the defect", "lowest_of_the_charges_tried_at_fermi_levels": "above 2.83 eV and below 4.66 eV", "formation_energy_in_r2scan_ev": 5.87, "correction_included_in_hse06_ev": 0.24, "bonds_of_the_added_V": "O at 1.89, O at 1.97, O at 1.99, O at 2.00, O at 2.32, O at 2.33 Å", "atoms_with_most_spin": [{"atom": "V108", "spin": 1.87}], "unpaired_electrons_tried_in_either_method": [0, 2], "starts": {"HSE06": 1, "r²SCAN": 14}, "largest_force_ev_per_angstrom": 0.023, "relaxed_positions_of_atoms_that_moved_over_0.15_angstrom": {"O2": [3.0, 10.85, 7.71], "O10": [9.83, 6.34, 0.46], "O11": [6.76, 9.61, 11.12], "O25": [3.49, 4.61, 8.8], "O31": [6.29, 8.84, 8.72], "O32": [1.42, 2.02, 0.98], "O44": [7.64, 1.23, 10.91], "O48": [3.81, 9.03, 0.57], "O61": [8.83, 8.61, 9.17], "O63": [7.38, 7.08, 10.42], "O65": [3.64, 7.84, 8.85], "O66": [4.9, 6.93, 10.71], "Zr92": [6.95, 11.0, 9.78], "V108": [4.83, 8.83, 10.07]}}, {"charge": "−2", "unpaired_electrons": 3, "carriers": "on or beside the defect", "lowest_of_the_charges_tried_at_fermi_levels": "above 4.66 eV", "formation_energy_in_r2scan_ev": 9.81, "correction_included_in_hse06_ev": 0.83, "bonds_of_the_added_V": "O at 2.05, O at 2.07, O at 2.14, O at 2.16, O at 2.33, O at 2.41 Å", "atoms_with_most_spin": [{"atom": "V108", "spin": 2.69}], "unpaired_electrons_tried_in_either_method": [1, 3], "starts": {"HSE06": 1, "r²SCAN": 14}, "largest_force_ev_per_angstrom": 0.037, "relaxed_positions_of_atoms_that_moved_over_0.15_angstrom": {"O10": [9.82, 6.37, 0.46], "O11": [6.86, 9.68, 11.19], "O31": [6.42, 8.97, 8.68], "O44": [7.66, 1.23, 10.89], "O48": [3.61, 8.96, 0.69], "O63": [7.37, 7.14, 10.42], "O66": [4.89, 6.93, 10.77], "Zr92": [6.96, 10.97, 9.75], "Zr105": [3.19, 6.09, 10.06], "V108": [4.85, 8.9, 10.13]}}]}